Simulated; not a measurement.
{"formula": "Fe2Co3Pt", "space_group": "P-1", "property": "Bader charges", "method": {"name": "r²SCAN, with Bader's analysis of the density", "program": "our DFT code", "known_error": "In our tests on over 100 crystals, our DFT code's and VASP's mean charges of an element differed by 0.01 e in the median, and by about 0.3 e at most, in perchlorates, where our DFT code's match a calculation with all the electrons."}, "notes": ["Sites are numbered by element in the order of the structure's list, and are given only where an element's atoms differ by 0.05 e or more.", "A Bader charge is not an oxidation state: in a salt it's usually smaller, and in an alloy it also counts how the atoms share the space.", "Our own script averages the atoms' charges, and gives any maximum of the density on a bond between two like atoms of a non-metal or metalloid to those atoms.", "Electrons between the atoms, as in an electride, count as an atom's unless the density has a maximum there.", "The values leave out spin–orbit coupling.", "The remaining notes are on the crystal's structure and ground state.", "r²SCAN puts the magnetic metals Cr, Fe and Co too low in energy beside many of their compounds, so one that has been made can seem unstable, most of all where that element is among its competing phases.", "r²SCAN can give a metal moments that are too large, or that the real one lacks, and can choose the wrong order."], "values": {"mean_charges_e": {"Fe": 0.36, "Co": 0.11, "Pt": -1.05}, "charges_of_unlike_sites_e": {"Co1": 0.23, "Co2": 0.04, "Co3": 0.06}, "mean_basin_volumes_Å3": {"Fe": 10.9, "Co": 11.1, "Pt": 17.6}}, "structure": {"cell": {"a": 5.121, "b": 5.141, "c": 5.851, "alpha": 77.1, "beta": 76.1, "gamma": 88.17}, "sites": [["Fe", "2i", 0.0886, 0.0824, 0.1687], ["Fe", "2i", 0.0937, 0.5841, 0.1629], ["Co", "2i", 0.2598, 0.753, 0.5008], ["Co", "2i", 0.4102, 0.4184, 0.8351], ["Co", "2i", 0.413, 0.918, 0.8389], ["Pt", "2i", 0.249, 0.2522, 0.5009]], "relaxed_in": "r²SCAN", "starting_structure": "a calculated one from the Alexandria database"}, "ground_state": {"method": "r²SCAN", "program": "our DFT code", "energy_above_hull_meV_per_atom": 128, "magnetic_order": "ferromagnetic"}, "run_times": {"this_property": ["Our DFT code, r²SCAN single point with Bader charges (12 atoms, 672 k-points, spin-polarised): 3.8 min on 16 vCPUs (Intel Xeon)."]}}